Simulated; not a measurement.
{"formula": "YAl2", "space_group": "P6_3/mmc", "property": "Bader charges", "method": {"name": "r²SCAN, with Bader's analysis of the density", "program": "our DFT code", "known_error": "In our tests on over 100 crystals, our DFT code's and VASP's mean charges of an element differed by 0.01 e in the median, and by about 0.3 e at most, in perchlorates, where our DFT code's match a calculation with all the electrons."}, "notes": ["Sites are numbered by element in the order of the structure's list, and are given only where an element's atoms differ by 0.05 e or more.", "A Bader charge is not an oxidation state: in a salt it's usually smaller, and in an alloy it also counts how the atoms share the space.", "Our own script averages the atoms' charges, and gives any maximum of the density on a bond between two like atoms of a non-metal or metalloid to those atoms.", "Electrons between the atoms, as in an electride, count as an atom's unless the density has a maximum there."], "values": {"mean_charges_e": {"Y": 1.38, "Al": -0.69}, "charges_of_unlike_sites_e": {"Al1": -0.62, "Al2": -0.69, "Al3": -0.74}, "mean_basin_volumes_Å3": {"Y": 17.1, "Al": 21.7}}, "structure": {"cell": {"a": 5.556, "c": 18.123}, "sites": [["Y", "4e", 0, 0, 0.0912], ["Y", "4f", "1/3", "2/3", 0.155], ["Al", "4f", "1/3", "2/3", 0.6269], ["Al", "6g", 0.5, 0, 0], ["Al", "6h", 0.838, 0.676, 0.25]], "relaxed_in": "r²SCAN", "starting_structure": "a calculated one from the Alexandria database"}, "ground_state": {"method": "r²SCAN", "program": "our DFT code", "energy_above_hull_meV_per_atom": 8, "magnetic_order": "none"}, "notes_on_the_results": {"notes": ["The remaining notes are on the crystal's structure and ground state.", "The crystal lies 8 meV per atom above another structure of this formula, one from the Materials Project in space group Fd-3m."]}, "run_times": {"this_property": ["Our DFT code, r²SCAN single point with Bader charges (24 atoms, 243 k-points): 17 s on 16 vCPUs (Intel Xeon)."]}}